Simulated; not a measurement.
{"series": "recombinative desorption, as the cover of the other sites changes (reaction: H* + H* → H₂(g); crystal: Ge; face: (001)-2×1; strain: strained by −1.5% in its plane; at the two atoms of one dimer (Ge–H and Ge–H))", "what_changes": "the cover of the other sites", "about": "These values are gathered from the members' own records, and the series may have further members that aren't given here. A pair of members is compared in the methods that have both. The methods disagree on it if two put it in opposite orders, each by more than any stated margin, and it's otherwise too close to tell if one is within that margin. Signs are counted likewise. A percentage is null where the mean size is within the margin. Agreement between methods doesn't show that they're right.", "quantities": [{"quantity": "the barrier from the lowest earlier minimum on the surface to the saddle, in eV", "methods_and_checks": [{"for": ["H"], "about": "Plane-wave PAW DFT on slabs in the DFT code, with no zero-point terms. A learned potential proposed the structures, r²SCAN+rVV10 converged them, and any other method is a single point on those. This sort of step missed our check against measurements. Against 6 measured barriers to the desorption of H₂ from Si, Ge and diamond, and of HCl and HBr from Ge, with zero-point terms added and the lowest of our mechanisms for each, r²SCAN+rVV10 was off by 0.33 eV on average (15% of their mean size), and too high in 4. On the same structures the error was 0.34 eV (15%) in HSE06-D3(BJ), 0.43 eV (19%) in rev-vdW-DF2, 0.49 eV (21%) in RPBE. Of 8 differences over 0.3 eV between those cases, r²SCAN+rVV10 had the right sign in 8, and was off by 0.63 eV (39%) on average. Most of the references rest on desorption peaks with an assumed prefactor, and are uncertain by about 15%. The largest misses, on diamond, are each for one mechanism. RPBE has no dispersion term, so can put a state that dispersion binds, as it does a large adsorbed molecule, far too high. The methods' agreement is therefore also counted without it. A value “on a cluster” is a hybrid's on the slab, corrected to the named method on a cluster that is cut from it, and so isn't independent of that hybrid's."}, {"for": ["none"], "about": "Plane-wave PAW DFT on slabs in the DFT code, with no zero-point terms. A learned potential proposed the structures, r²SCAN+rVV10 converged them, and any other method is a single point on those. This sort of step missed our check against measurements. Against 6 measured barriers to the desorption of H₂ from Si, Ge and diamond, and of HCl and HBr from Ge, with zero-point terms added and the lowest of our mechanisms for each, r²SCAN+rVV10 was off by 0.33 eV on average (15% of their mean size), and too high in 4. On the same structures the error was 0.34 eV (15%) in HSE06-D3(BJ), 0.43 eV (19%) in rev-vdW-DF2, 0.49 eV (21%) in RPBE. Of 8 differences over 0.3 eV between those cases, r²SCAN+rVV10 had the right sign in 8, and was off by 0.63 eV (39%) on average. Most of the references rest on desorption peaks with an assumed prefactor, and are uncertain by about 15%. The largest misses, on diamond, are each for one mechanism. RPBE has no dispersion term, so can put a state that dispersion binds, as it does a large adsorbed molecule, far too high. The methods' agreement is therefore also counted without it."}], "members": [{"member": "H", "r²SCAN+rVV10": 2.19, "HSE06-D3(BJ)": 2.25, "rev-vdW-DF2": 1.88, "RPBE": 1.95, "ωB97M-V on a cluster": 2.57}, {"member": "none", "note": "Its own record lists a doubt.", "r²SCAN+rVV10": 1.97, "HSE06-D3(BJ)": 1.98, "rev-vdW-DF2": 1.7, "RPBE": 1.74}], "agreement": {"margin": 0.03, "all methods but RPBE and ωB97M-V on a cluster": {"on_each_member's_sign": {"agree": 2, "disagree": 0}, "on_each_pair's_order": {"agree": 1, "disagree": 0}}, "all methods": {"on_each_member's_sign": {"agree": 2, "disagree": 0}, "on_each_pair's_order": {"agree": 1, "disagree": 0}}, "HSE06-D3(BJ) against r²SCAN+rVV10": {"on_each_member's_sign": {"agree": 2, "disagree": 0}, "on_each_pair's_order": {"agree": 1, "disagree": 0}, "mean_difference": 0.035, "mean_absolute_difference_as_percent_of_the_mean_size": 1.7, "mean_absolute_difference_in_changes_between_members_as_percent_of_their_mean_size": 22.7}, "rev-vdW-DF2 against r²SCAN+rVV10": {"on_each_member's_sign": {"agree": 2, "disagree": 0}, "on_each_pair's_order": {"agree": 1, "disagree": 0}, "mean_difference": -0.29, "mean_absolute_difference_as_percent_of_the_mean_size": 13.9, "mean_absolute_difference_in_changes_between_members_as_percent_of_their_mean_size": 18.2}, "RPBE against r²SCAN+rVV10": {"on_each_member's_sign": {"agree": 2, "disagree": 0}, "on_each_pair's_order": {"agree": 1, "disagree": 0}, "mean_difference": -0.235, "mean_absolute_difference_as_percent_of_the_mean_size": 11.3, "mean_absolute_difference_in_changes_between_members_as_percent_of_their_mean_size": 4.5}}}, {"quantity": "the largest rise on the whole way from the reactants to the products, any desorption included, in eV", "methods_and_checks": [{"for": ["H"], "about": "Plane-wave PAW DFT on slabs in the DFT code, with no zero-point terms. A learned potential proposed the structures, r²SCAN+rVV10 converged them, and any other method is a single point on those. This sort of step missed our check against measurements. Against 6 measured barriers to the desorption of H₂ from Si, Ge and diamond, and of HCl and HBr from Ge, with zero-point terms added and the lowest of our mechanisms for each, r²SCAN+rVV10 was off by 0.33 eV on average (15% of their mean size), and too high in 4. On the same structures the error was 0.34 eV (15%) in HSE06-D3(BJ), 0.43 eV (19%) in rev-vdW-DF2, 0.49 eV (21%) in RPBE. Of 8 differences over 0.3 eV between those cases, r²SCAN+rVV10 had the right sign in 8, and was off by 0.63 eV (39%) on average. Most of the references rest on desorption peaks with an assumed prefactor, and are uncertain by about 15%. The largest misses, on diamond, are each for one mechanism. RPBE has no dispersion term, so can put a state that dispersion binds, as it does a large adsorbed molecule, far too high. The methods' agreement is therefore also counted without it. A value “on a cluster” is a hybrid's on the slab, corrected to the named method on a cluster that is cut from it, and so isn't independent of that hybrid's."}, {"for": ["none"], "about": "Plane-wave PAW DFT on slabs in the DFT code, with no zero-point terms. A learned potential proposed the structures, r²SCAN+rVV10 converged them, and any other method is a single point on those. This sort of step missed our check against measurements. Against 6 measured barriers to the desorption of H₂ from Si, Ge and diamond, and of HCl and HBr from Ge, with zero-point terms added and the lowest of our mechanisms for each, r²SCAN+rVV10 was off by 0.33 eV on average (15% of their mean size), and too high in 4. On the same structures the error was 0.34 eV (15%) in HSE06-D3(BJ), 0.43 eV (19%) in rev-vdW-DF2, 0.49 eV (21%) in RPBE. Of 8 differences over 0.3 eV between those cases, r²SCAN+rVV10 had the right sign in 8, and was off by 0.63 eV (39%) on average. Most of the references rest on desorption peaks with an assumed prefactor, and are uncertain by about 15%. The largest misses, on diamond, are each for one mechanism. RPBE has no dispersion term, so can put a state that dispersion binds, as it does a large adsorbed molecule, far too high. The methods' agreement is therefore also counted without it."}], "members": [{"member": "H", "r²SCAN+rVV10": 2.19, "HSE06-D3(BJ)": 2.25, "rev-vdW-DF2": 1.88, "RPBE": 1.95, "ωB97M-V on a cluster": 2.57}, {"member": "none", "note": "Its own record lists a doubt.", "r²SCAN+rVV10": 1.97, "HSE06-D3(BJ)": 1.98, "rev-vdW-DF2": 1.7, "RPBE": 1.74}], "agreement": {"margin": 0.03, "all methods but RPBE and ωB97M-V on a cluster": {"on_each_member's_sign": {"agree": 2, "disagree": 0}, "on_each_pair's_order": {"agree": 1, "disagree": 0}}, "all methods": {"on_each_member's_sign": {"agree": 2, "disagree": 0}, "on_each_pair's_order": {"agree": 1, "disagree": 0}}, "HSE06-D3(BJ) against r²SCAN+rVV10": {"on_each_member's_sign": {"agree": 2, "disagree": 0}, "on_each_pair's_order": {"agree": 1, "disagree": 0}, "mean_difference": 0.035, "mean_absolute_difference_as_percent_of_the_mean_size": 1.7, "mean_absolute_difference_in_changes_between_members_as_percent_of_their_mean_size": 22.7}, "rev-vdW-DF2 against r²SCAN+rVV10": {"on_each_member's_sign": {"agree": 2, "disagree": 0}, "on_each_pair's_order": {"agree": 1, "disagree": 0}, "mean_difference": -0.29, "mean_absolute_difference_as_percent_of_the_mean_size": 13.9, "mean_absolute_difference_in_changes_between_members_as_percent_of_their_mean_size": 18.2}, "RPBE against r²SCAN+rVV10": {"on_each_member's_sign": {"agree": 2, "disagree": 0}, "on_each_pair's_order": {"agree": 1, "disagree": 0}, "mean_difference": -0.235, "mean_absolute_difference_as_percent_of_the_mean_size": 11.3, "mean_absolute_difference_in_changes_between_members_as_percent_of_their_mean_size": 4.5}}}, {"quantity": "the reaction energy, in eV", "methods_and_checks": [{"for": ["H"], "about": "Plane-wave PAW DFT on slabs in the DFT code, with no zero-point terms. A learned potential proposed the structures, r²SCAN+rVV10 converged them, and any other method is a single point on those. This sort of step missed our check against measurements. Against 6 measured barriers to the desorption of H₂ from Si, Ge and diamond, and of HCl and HBr from Ge, with zero-point terms added and the lowest of our mechanisms for each, r²SCAN+rVV10 was off by 0.33 eV on average (15% of their mean size), and too high in 4. On the same structures the error was 0.34 eV (15%) in HSE06-D3(BJ), 0.43 eV (19%) in rev-vdW-DF2, 0.49 eV (21%) in RPBE. Of 8 differences over 0.3 eV between those cases, r²SCAN+rVV10 had the right sign in 8, and was off by 0.63 eV (39%) on average. Most of the references rest on desorption peaks with an assumed prefactor, and are uncertain by about 15%. The largest misses, on diamond, are each for one mechanism. RPBE has no dispersion term, so can put a state that dispersion binds, as it does a large adsorbed molecule, far too high. The methods' agreement is therefore also counted without it. A value “on a cluster” is a hybrid's on the slab, corrected to the named method on a cluster that is cut from it, and so isn't independent of that hybrid's."}, {"for": ["none"], "about": "Plane-wave PAW DFT on slabs in the DFT code, with no zero-point terms. A learned potential proposed the structures, r²SCAN+rVV10 converged them, and any other method is a single point on those. This sort of step missed our check against measurements. Against 6 measured barriers to the desorption of H₂ from Si, Ge and diamond, and of HCl and HBr from Ge, with zero-point terms added and the lowest of our mechanisms for each, r²SCAN+rVV10 was off by 0.33 eV on average (15% of their mean size), and too high in 4. On the same structures the error was 0.34 eV (15%) in HSE06-D3(BJ), 0.43 eV (19%) in rev-vdW-DF2, 0.49 eV (21%) in RPBE. Of 8 differences over 0.3 eV between those cases, r²SCAN+rVV10 had the right sign in 8, and was off by 0.63 eV (39%) on average. Most of the references rest on desorption peaks with an assumed prefactor, and are uncertain by about 15%. The largest misses, on diamond, are each for one mechanism. RPBE has no dispersion term, so can put a state that dispersion binds, as it does a large adsorbed molecule, far too high. The methods' agreement is therefore also counted without it."}], "members": [{"member": "H", "r²SCAN+rVV10": 1.4, "HSE06-D3(BJ)": 1.4, "rev-vdW-DF2": 0.96, "RPBE": 0.84, "ωB97M-V on a cluster": 1.5}, {"member": "none", "note": "Its own record lists a doubt.", "r²SCAN+rVV10": 1.22, "HSE06-D3(BJ)": 1.19, "rev-vdW-DF2": 0.8, "RPBE": 0.66}], "agreement": {"margin": 0.03, "all methods but RPBE and ωB97M-V on a cluster": {"on_each_member's_sign": {"agree": 2, "disagree": 0}, "on_each_pair's_order": {"agree": 1, "disagree": 0}}, "all methods": {"on_each_member's_sign": {"agree": 2, "disagree": 0}, "on_each_pair's_order": {"agree": 1, "disagree": 0}}, "HSE06-D3(BJ) against r²SCAN+rVV10": {"on_each_member's_sign": {"agree": 2, "disagree": 0}, "on_each_pair's_order": {"agree": 1, "disagree": 0}, "mean_difference": -0.015, "mean_absolute_difference_as_percent_of_the_mean_size": 1.1, "mean_absolute_difference_in_changes_between_members_as_percent_of_their_mean_size": 16.7}, "rev-vdW-DF2 against r²SCAN+rVV10": {"on_each_member's_sign": {"agree": 2, "disagree": 0}, "on_each_pair's_order": {"agree": 1, "disagree": 0}, "mean_difference": -0.43, "mean_absolute_difference_as_percent_of_the_mean_size": 32.8, "mean_absolute_difference_in_changes_between_members_as_percent_of_their_mean_size": 11.1}, "RPBE against r²SCAN+rVV10": {"on_each_member's_sign": {"agree": 2, "disagree": 0}, "on_each_pair's_order": {"agree": 1, "disagree": 0}, "mean_difference": -0.56, "mean_absolute_difference_as_percent_of_the_mean_size": 42.7, "mean_absolute_difference_in_changes_between_members_as_percent_of_their_mean_size": 0.0}}}]}